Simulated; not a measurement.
{"formula": "Sr2NF", "space_group": "R-3m", "property": "lattice thermal conductivity", "of": {"temperature_K": 600}, "method": {"name": "the phonons' Boltzmann equation with three-phonon, four-phonon and isotope scattering, and wave-like tunnelling between branches, on forces from r²SCAN", "program": "The DFT code, phono3py 4.13 and FourPhonon 1.3, with our own scripts for the force constants", "known_error": "In our tests near 300 K, some in PBEsol, crystals that were too anharmonic for this method or had imaginary modes came out at 0.3 to 4 times the measured value."}, "notes": ["The crystal is taken as perfectly ordered, and any mixing of its elements on one kind of site, as in a solid solution, would usually lower the conductivity, and greatly if their masses differ widely.", "Wavevectors q are in the reciprocal axes of the conventional cell.", "The remaining notes are on the crystal's structure and ground state.", "The gap in r²SCAN is typically 20 to 30% too narrow, by our tests."], "caution": "Some of these results are doubtful; see the notes after them.", "structure": {"cell": {"a": 3.772, "c": 18.341}, "sites": [["Sr", "6c", 0, 0, 0.2588], ["N", "3a", 0, 0, 0], ["F", "3b", 0, 0, 0.5]], "relaxed_in": "r²SCAN", "starting_structure": "a calculated one from the Alexandria database"}, "values": {"conductivity_W_per_m_K": null}, "ground_state": {"method": "r²SCAN", "program": "dft", "energy_above_hull_meV_per_atom": 0, "magnetic_order": "none"}, "notes_on_the_results": {"notes": ["The conductivity isn't settled, since at 600 K the calculated widths of its phonons are on average 16.1% of their frequencies, counting none as over 100%, and we trust this perturbation theory only up to 8%. Without four-phonon scattering, whose calculated rates are unsure once they are so high, the mean width would be 7.3%. The fitted force constants give no imaginary phonon.", "The solution itself came to 1.27 W/(m K), as a mean over directions. That and the figures below may be far off, and count as no values. In our tests, crystals that were too anharmonic mostly came out at 0.4 to 0.9 times their measured conductivities, but CuI at 4 times. The force constants were fitted to the forces in 108 randomly displaced supercells, with Born charges found by perturbation theory with r²SCAN.", "By direction, the solution came to 1.56 W/(m K) in the plane of a and b, and 0.69 along c.", "The heat capacity is 2.15 MJ/(m³ K). In displacements as large as classical thermal motion's, the cubic forces are 24% of the harmonic ones. The strongest bonds set that figure, which says little of a loosely held atom. Over all the modes, most of which carry little heat, the phonons' widths are on average 16.1% of their frequencies, and would be 7.3% without four-phonon scattering. Four-phonon collisions make 27% of the scattering of those that carry the heat.", "Half of the heat is carried by phonons below 81 cm⁻¹, and nine tenths below 345, in a spectrum that reaches 482. Half is carried by free paths of over 2.5 nm, in modes that hold 3.2% of the heat capacity. Half is carried by phonons that are faster than 2.6 km/s, and half by those that live longer than 1.0 ps. These medians follow whichever modes still carry the heat, so more scattering can raise them. Those figures are of the mean over directions. In the worst one, half of the heat is carried by modes that hold 0.57% of the heat capacity, and the carriers' velocities have a median component that way of 1.7 km/s, and their lifetimes a median of 1.4 ps. In the best, those are 2.1%, 2.2 km/s and 0.95 ps.", "By frequency, in steps of 50 cm⁻¹ from zero, the shares of the heat are 25, 40, 13, 5, 2, 1, 5 and 6%, with 3% above 400. By branch, counted from the lowest at each wavevector, the first 6 carry 19, 30, 24, 3, 2 and 1%, and the other 6 together 20%.", "These are the 8 modes with the largest shares of the heat on this mesh of 3,249 wavevectors, each with its number of equivalent wavevectors, its frequency, speed and lifetime, and their joint share: branch 3 at q = (1/19, 0, 0), ×6, 28 cm⁻¹, 5.2 km/s, 7.9 ps, 3.8%; branch 2 at q = (1/19, 0, 0), ×6, 17 cm⁻¹, 3.2 km/s, 17 ps, 3.0%; branch 1 at q = (1/19, 0, 1/3), ×6, 21 cm⁻¹, 2.6 km/s, 15 ps, 1.8%; branch 2 at q = (2/19, 0, 1/3), ×6, 38 cm⁻¹, 2.9 km/s, 15 ps, 1.6%; branch 2 at q = (1/19, 0, 1/3), ×6, 24 cm⁻¹, 2.9 km/s, 9.2 ps, 1.3%; branch 2 at q = (0, 1/19, 1/3), ×6, 22 cm⁻¹, 2.7 km/s, 10 ps, 1.3%; branch 3 at q = (2/19, 1/19, 0), ×12, 73 cm⁻¹, 4.8 km/s, 2.2 ps, 1.2%; branch 3 at q = (1/19, 1/19, 0), ×6, 48 cm⁻¹, 5.0 km/s, 2.9 ps, 1.1%. The modes nearest Γ also stand for the longer waves that the mesh misses, so their shares, and those of the lowest frequencies, depend on the mesh. The four-phonon rates are sampled at random, so the lifetime and share of a mode that is scattered mostly that way can be far off.", "It would be 54% higher without four-phonon scattering, the same with one isotope of each element, and the same by relaxation times. Tunnelling between modes gives 26% of it, or 0.32 W/(m K), which is left out of the shares of the heat above. Our own correction for the longest sound waves, which phono3py's mesh samples poorly, gives 5% of the conductivity. In grains of 100 nm, whose walls scatter every phonon, it is 1.20 W/(m K), or 94% as much. That includes 0.33 W/(m K) of tunnelling, which was calculated again with the walls' scattering added to the modes' widths. Of the heat in those grains, tunnelling aside, half is carried below 84 cm⁻¹ and nine tenths below 349, and the lowest three branches carry 71%. With tunnelling, the conductivity within such a grain is 1.47 W/(m K) along a, 1.47 along b and 0.65 along c. Tunnelling isn't calculated again for the mean values without four-phonon scattering and with one isotope of each element, but is held at 0.32 W/(m K).", "By the fitted force constants, the lowest optical mode at Γ is 108 cm⁻¹, moving the atoms mostly perpendicular to c, with 100% of its kinetic energy on Sr; and the lowest mode of the waves that double the cell, at q = (0, 0, 3/2), is 46 cm⁻¹, moving the atoms mostly perpendicular to c, with 95% of its kinetic energy on Sr. A mode can be low because its atoms are heavy, so these shares needn't show which atom is held most loosely.", "At 600 K its phonons are strongly damped. Heat then also shifts their frequencies, which is left out, and can change the value by a third or more.", "A separate calculation of its harmonic spectrum, by frozen waves, found no imaginary mode at its own wavevectors."]}, "run_times": {"this_property": ["Drawing of randomly displaced supercells: 1 s on 4 vCPUs (Intel Xeon).", "r²SCAN single point, 14 runs: from 8 s to 17 s (both of those: 32 atoms, 18 k-points) on 16 vCPUs, summing to 2.6 min.", "r²SCAN single point, 98 runs: from 9 s (16 atoms, 3×3×3 k-mesh) to 22 s (32 atoms, 12 k-points) on 4 vCPUs (AMD EPYC), summing to 25 min.", "r²SCAN DFPT permittivity and Born charges with their ground state (4 atoms, 196 k-points, further k-points of its own for the field's response): 16 s on 4 vCPUs (AMD EPYC).", "phono3py and FourPhonon, phonon Boltzmann transport with three-phonon scattering and randomly sampled four-phonon processes, after a fit of force constants to given forces (4 atoms, 3,249 three-phonon q-points): 2.3 min on 16 vCPUs (AMD EPYC).", "Together these used 3.0 vCPU-hours."]}}